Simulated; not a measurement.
{"material": "amorphous SiO₂/largely crystalline HfO₂ with an oxide layer of 75% Tl and 25% Al", "family": "dipole layers between amorphous silica and largely crystalline hafnia", "design": {"dopant": "Al", "codopant": "Tl", "share": 75}, "added_cations_1e14_per_cm2": {"Al": 1.81, "Tl": 5.44}, "method": "Learned potentials made this structure. NEP89 quenched the two films, and PET-MAD relaxed them, and then, with every mass set to 25 u, melted the middle of the stack at 5000 K, held it at 3200 K for 4.5 ps, cooled it to 1400 K in 9 ps and then to 100 K, and relaxed it. r²SCAN at 500 eV (PAW, Γ point, dipole correction) then relaxed it for up to 12 steps, towards 0.12 eV/Å. Atoms tagged 0 stayed where the potentials put them, and those tagged 2 moved as one body. The undoped stacks' and crystalline oxides' values were calculated beforehand in the DFT code, with the same PAW files. A threshold shift is the vacuum step of a blank, which is the same stack with a layer of HfO₂, less this stack's.", "check_against_measurements": "This method missed its check: for six elements, differences between mean shifts were 0.32 V off, where 0.25 was allowed and predicting no change gives 0.44. That supports a large change's direction, and not its size. The other quantities are unchecked. Measured with Al alone, in other stacks: +40 mV for each 10¹⁴/cm² (Suarez-Segovia et al., IEEE Electron Device Letters), and +0.12 V for 0.56 nm of its oxide (Zheng et al., IEEE Transactions on Electron Devices, 2022). No measured shift was compared for Tl.", "limits": "There is no silicon channel, gate metal or fixed charge, and the layer was put at the interface by hand. The potentials have no explicit long-range electrostatics. PET-MAD's energies favour large dipoles more than r²SCAN's do, so it probably exaggerates differences between layers. The slab's free faces can set its gap. The melt's height is fixed by an assumed volume for each oxide, which the added thickness mostly repeats.", "note": "This is one small glass. Its step scatters from glass to glass by 0.6 to 1.2 V, depending on the layer, so only the mean of many is a prediction. A state's shares are as the DFT code divides it among the atoms, and another division would give other shares.", "zero_of_the_shifts": "The blank only adds HfO₂ to HfO₂, which should shift nothing, yet its vacuum step lies 0.26 ± 0.05 V from that of the stack with no layer, for an unknown cause. So the zero of these shifts is unsure by about that much, and those from the blank were mostly more negative than the measured ones.", "threshold_shift_of_all_cells_V": {"mean": -1.077, "standard_error": 0.091, "cells": 123, "mean_from_the_stack_with_no_layer": -0.815}, "r2SCAN": {"vacuum_step_hafnia_less_silica_eV": 0.544, "slab_gap_eV": 3.095, "highest_filled_state_shares": {"Si": 0.0, "O": 0.67, "Hf": 0.04, "Tl": 0.29, "Al": 0.0}, "lowest_empty_state_shares": {"Si": 0.07, "O": 0.43, "Hf": 0.03, "Tl": 0.47, "Al": 0.0}, "threshold_shift_V": -2.626, "largest_force_left_eV_per_angstrom": 0.28, "dopants": {"Al": {"effective_coordination_number": 3.97, "oxygen_bond_angstrom": 1.776, "share_of_its_oxygens_on_Si": 0.29, "share_of_its_oxygens_on_Hf": 0.71}, "Tl": {"effective_coordination_number": 2.78, "oxygen_bond_angstrom": 2.544, "share_of_its_oxygens_on_Si": 0.0, "share_of_its_oxygens_on_Hf": 1.0}}, "Si_O_Si_bridges": 47, "oxygens_on_one_Si": 2, "O_O_bonds": 0}, "structure_from_the_learned_potentials": {"cell_angstrom": [10.5, 10.5, 29.0], "elements": "Si Si Si O O Si O Si O O O O O Si O Si O Si O O O Si O O Si O O O O O Si Si Si O Si Si O Si O O O O Si O Si O O O O O Si Si O O O Si Si O O O Si O O Si O O O O O O O O Hf O O O Hf O O O O O O O O O O O Hf Hf O O O O Hf O Hf Hf Hf Hf Hf O O O O Hf O Hf O Hf Hf O O O O Hf O O Hf O Hf Hf Hf O O Hf Hf O Hf Hf O O O O Hf O O O O O O O O O Tl O O Tl Tl O Tl Tl O Al O O Al Tl", "tags": "10000010011110101010001000001111110011000001101000111111111011110110100012221221221222211111122111212121121212221121112221122111221221211122122111111111111111", "positions_angstrom": [[4.433, 6.336, 11.942], [4.351, 6.326, 8.855], [2.448, 8.462, 8.006], [2.838, 4.144, 6.166], [7.627, 9.33, 5.308], [5.653, 1.527, 7.755], [5.128, 0.819, 9.094], [7.677, 0.293, 6.002], [6.146, 0.677, 6.436], [0.917, 4.247, 12.585], [8.02, 7.459, 12.582], [3.98, 6.406, 10.41], [4.034, 7.752, 12.671], [7.079, 5.138, 6.108], [8.117, 9.916, 11.715], [1.261, 4.443, 6.416], [2.193, 4.334, 10.348], [0.442, 7.311, 6.356], [4.571, 9.324, 10.672], [1.574, 8.473, 6.622], [0.241, 3.421, 5.614], [9.214, 2.897, 5.931], [9.9, 9.912, 18.36], [8.537, 1.519, 5.272], [8.112, 7.9, 5.938], [5.745, 7.101, 8.696], [7.882, 7.853, 7.559], [10.353, 6.924, 7.807], [10.163, 3.702, 10.337], [0.079, 0.01, 11.459], [0.089, 7.56, 9.292], [9.277, 10.1, 10.589], [7.647, 6.135, 11.68], [0.313, 6.173, 10.121], [7.291, 6.694, 8.548], [4.309, 4.074, 6.844], [10.376, 0.02, 14.055], [7.573, 9.02, 12.95], [3.362, 9.729, 8.354], [4.557, 2.524, 7.157], [8.149, 4.062, 5.547], [8.451, 0.153, 7.42], [8.473, 1.536, 8.289], [9.514, 8.648, 9.868], [3.949, 10.424, 9.656], [7.405, 5.312, 7.7], [1.464, 8.4, 9.292], [3.285, 7.091, 7.92], [7.002, 2.208, 8.358], [9.685, 7.836, 5.504], [4.562, 9.251, 12.279], [9.927, 3.805, 11.948], [7.838, 6.42, 10.08], [6.738, 9.303, 17.049], [9.628, 2.326, 12.612], [0.064, 0.951, 12.783], [2.933, 1.263, 12.048], [8.96, 0.924, 9.716], [1.582, 1.467, 12.871], [4.376, 4.826, 8.279], [2.451, 4.147, 11.936], [8.667, 4.898, 12.177], [3.422, 2.821, 12.124], [0.774, 4.668, 9.608], [0.984, 4.418, 8.035], [2.872, 0.808, 10.498], [3.78, 0.086, 12.829], [9.368, 2.627, 7.529], [8.956, 0.822, 16.251], [7.318, 6.586, 5.374], [1.026, 5.926, 5.778], [5.529, 4.662, 5.919], [3.246, 9.931, 19.825], [3.841, 6.4, 21.906], [6.329, 1.154, 23.665], [3.842, 9.899, 21.907], [8.078, 2.703, 19.944], [6.371, 6.4, 21.708], [1.124, 6.396, 21.729], [9.774, 4.739, 20.055], [6.328, 4.651, 23.662], [3.529, 1.146, 23.726], [4.332, 6.512, 17.983], [8.768, 8.148, 23.728], [1.083, 4.646, 23.685], [6.328, 8.156, 23.658], [9.098, 2.893, 21.914], [7.281, 8.292, 19.677], [0.384, 1.283, 18.393], [5.751, 8.123, 18.361], [4.494, 8.137, 20.088], [3.417, 5.267, 12.631], [6.525, 1.389, 15.887], [6.37, 9.907, 21.704], [2.38, 6.397, 23.309], [9.661, 4.233, 16.433], [3.009, 6.43, 19.506], [0.252, 4.68, 18.277], [10.216, 1.145, 22.208], [8.178, 2.874, 16.632], [7.621, 9.898, 23.293], [5.991, 9.278, 12.958], [1.125, 9.898, 21.728], [7.251, 4.613, 19.814], [2.02, 4.703, 19.738], [2.38, 2.896, 23.308], [1.501, 6.316, 17.906], [10.213, 4.645, 22.211], [9.794, 8.042, 20.106], [7.621, 6.398, 23.295], [2.38, 9.897, 23.309], [9.098, 9.896, 21.912], [2.018, 8.372, 19.248], [2.019, 1.028, 19.504], [6.373, 2.896, 21.706], [3.073, 2.976, 19.571], [4.451, 1.189, 20.076], [7.28, 0.853, 19.531], [7.621, 2.894, 23.294], [3.528, 8.147, 23.725], [4.96, 4.65, 22.189], [5.781, 4.642, 18.301], [8.262, 6.386, 19.767], [1.125, 2.891, 21.726], [3.844, 2.898, 21.91], [0.269, 7.998, 18.201], [8.55, 9.87, 19.868], [4.243, 3.083, 17.938], [4.958, 8.151, 22.187], [4.961, 1.149, 22.188], [4.25, 9.732, 18.064], [1.084, 8.148, 23.686], [8.767, 4.644, 23.726], [9.448, 6.451, 18.107], [10.214, 8.147, 22.21], [1.476, 3.03, 18.031], [1.181, 0.707, 16.625], [9.727, 1.176, 20.204], [1.085, 1.149, 23.685], [8.771, 1.144, 23.727], [6.878, 2.872, 18.228], [9.098, 6.397, 21.916], [3.527, 4.649, 23.723], [0.242, 8.63, 16.218], [5.665, 3.207, 14.264], [7.985, 9.395, 14.45], [4.533, 4.672, 19.985], [8.175, 6.249, 15.786], [3.046, 8.18, 16.097], [9.371, 2.731, 18.339], [5.521, 1.081, 17.965], [2.518, 2.577, 15.812], [6.839, 6.399, 18.124], [7.464, 10.361, 15.85], [6.032, 5.895, 12.034], [6.733, 4.295, 16.228], [10.415, 10.35, 15.788], [0.142, 7.57, 13.924]]}, "structure_after_r2SCAN": {"cell_angstrom": [10.5, 10.5, 29.0], "elements": "Si Si Si O O Si O Si O O O O O Si O Si O Si O O O Si O O Si O O O O O Si Si Si O Si Si O Si O O O O Si O Si O O O O O Si Si O O O Si Si O O O Si O O Si O O O O O O O O Hf O O O Hf O O O O O O O O O O O Hf Hf O O O O Hf O Hf Hf Hf Hf Hf O O O O Hf O Hf O Hf Hf O O O O Hf O O Hf O Hf Hf Hf O O Hf Hf O Hf Hf O O O O Hf O O O O O O O O O Tl O O Tl Tl O Tl Tl O Al O O Al Tl", "tags": "10000010011110101010001000001111110011000001101000111111111011110110100012221221221222211111122111212121121212221121112221122111221221211122122111111111111111", "positions_angstrom": [[4.426, 6.307, 11.921], [4.351, 6.326, 8.855], [2.448, 8.462, 8.006], [2.838, 4.144, 6.166], [7.627, 9.33, 5.308], [5.653, 1.527, 7.755], [5.14, 0.798, 9.072], [7.677, 0.293, 6.002], [6.146, 0.677, 6.436], [0.9, 4.211, 12.541], [8.001, 7.408, 12.506], [3.948, 6.399, 10.391], [4.073, 7.731, 12.631], [7.079, 5.138, 6.108], [8.097, 9.866, 11.683], [1.261, 4.443, 6.416], [2.196, 4.301, 10.334], [0.442, 7.311, 6.356], [4.636, 9.323, 10.668], [1.574, 8.473, 6.622], [0.241, 3.421, 5.614], [9.214, 2.897, 5.931], [10.001, 9.713, 18.357], [8.537, 1.519, 5.272], [8.112, 7.9, 5.938], [5.745, 7.101, 8.696], [7.882, 7.853, 7.559], [10.353, 6.924, 7.807], [10.153, 3.68, 10.301], [0.066, -0.013, 11.439], [0.092, 7.548, 9.302], [9.264, 10.08, 10.59], [7.637, 6.086, 11.646], [0.327, 6.16, 10.111], [7.291, 6.694, 8.548], [4.309, 4.074, 6.844], [10.362, 0.021, 14.056], [7.611, 8.954, 12.944], [3.362, 9.729, 8.354], [4.557, 2.524, 7.157], [8.149, 4.062, 5.547], [8.451, 0.153, 7.42], [8.473, 1.536, 8.289], [9.514, 8.644, 9.83], [3.971, 10.402, 9.668], [7.405, 5.312, 7.7], [1.468, 8.387, 9.286], [3.285, 7.091, 7.92], [7.002, 2.208, 8.358], [9.685, 7.836, 5.504], [4.608, 9.234, 12.29], [9.911, 3.764, 11.921], [7.862, 6.388, 10.044], [6.773, 9.174, 16.893], [9.619, 2.288, 12.564], [0.056, 0.917, 12.782], [2.943, 1.236, 12.051], [8.942, 0.907, 9.704], [1.574, 1.433, 12.826], [4.376, 4.826, 8.279], [2.444, 4.117, 11.932], [8.639, 4.838, 12.117], [3.412, 2.796, 12.1], [0.777, 4.65, 9.618], [0.984, 4.418, 8.035], [2.894, 0.784, 10.489], [3.797, 0.058, 12.807], [9.368, 2.627, 7.529], [9.102, 0.612, 16.418], [7.318, 6.586, 5.374], [1.026, 5.926, 5.778], [5.529, 4.662, 5.919], [3.347, 9.807, 19.678], [3.792, 6.239, 21.852], [6.279, 0.993, 23.611], [3.792, 9.739, 21.854], [7.955, 2.432, 19.853], [6.321, 6.24, 21.655], [1.074, 6.235, 21.676], [9.809, 4.697, 20.024], [6.278, 4.49, 23.609], [3.479, 0.985, 23.672], [4.35, 6.36, 17.924], [8.719, 7.987, 23.675], [1.033, 4.486, 23.632], [6.279, 7.996, 23.605], [9.048, 2.732, 21.86], [7.31, 8.138, 19.586], [0.343, 1.146, 18.298], [5.785, 8.027, 18.263], [4.569, 7.976, 20.045], [3.397, 5.255, 12.604], [6.991, 1.374, 15.387], [6.321, 9.746, 21.651], [2.33, 6.236, 23.255], [9.712, 4.031, 16.354], [3.076, 6.252, 19.502], [0.251, 4.537, 18.273], [10.166, 0.984, 22.155], [8.148, 2.689, 16.596], [7.572, 9.737, 23.239], [6.031, 9.262, 12.979], [1.075, 9.737, 21.674], [7.268, 4.412, 19.711], [2.045, 4.557, 19.714], [2.33, 2.735, 23.255], [1.543, 6.138, 17.813], [10.163, 4.484, 22.157], [9.793, 7.847, 20.067], [7.571, 6.237, 23.242], [2.33, 9.736, 23.256], [9.048, 9.735, 21.858], [2.044, 8.143, 19.301], [2.011, 0.807, 19.328], [6.323, 2.735, 21.652], [3.099, 2.791, 19.483], [4.37, 1.058, 20.067], [7.26, 0.623, 19.598], [7.571, 2.733, 23.241], [3.479, 7.986, 23.671], [4.91, 4.489, 22.136], [5.788, 4.411, 18.226], [8.245, 6.211, 19.683], [1.076, 2.73, 21.673], [3.794, 2.738, 21.856], [0.337, 7.838, 18.225], [8.576, 9.715, 19.802], [4.126, 3.18, 17.851], [4.909, 7.99, 22.133], [4.911, 0.989, 22.135], [4.207, 9.403, 17.937], [1.034, 7.988, 23.632], [8.717, 4.483, 23.673], [9.465, 6.317, 18.025], [10.164, 7.987, 22.157], [1.439, 2.891, 18.045], [1.255, 0.698, 16.518], [9.736, 1.01, 20.14], [1.035, 0.988, 23.632], [8.721, 0.983, 23.674], [6.798, 2.585, 18.108], [9.049, 6.236, 21.863], [3.478, 4.488, 23.67], [0.346, 8.514, 16.204], [5.851, 3.126, 14.132], [8.123, 9.242, 14.41], [4.572, 4.537, 19.974], [8.204, 6.082, 15.821], [3.095, 7.365, 16.078], [9.343, 2.632, 18.34], [4.661, 0.947, 16.601], [2.078, 2.89, 15.689], [6.838, 6.233, 18.043], [7.621, 10.257, 15.807], [6.017, 5.848, 11.942], [6.752, 4.164, 16.167], [10.538, 10.225, 15.781], [0.129, 7.358, 14.106]]}, "run_times": ["melt and quench of 2 cells with the learned potential PET-MAD, 64 runs (158 atoms): 2,006 to 5,754 s each on 4 vCPUs (AMD EPYC, Intel Xeon).", "r²SCAN relaxation, 123 runs (158 atoms): 98 to 1,261 s each on 16 vCPUs (AMD EPYC, Intel Xeon).", "HSE06 single point, 4 runs (158 atoms): 378 to 661 s each on 16 vCPUs (AMD EPYC, Intel Xeon)."]}